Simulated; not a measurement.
{"film": "NiAl", "face": "NiAl(100)", "precursor": "NiCp(NO)", "co_reactants": ["AlH3(N(CH3)3)"], "abbreviations": {"CpH": "cyclopentadiene, C5H6", "Cp": "cyclopentadienyl, C5H5"}, "about": "A calculated cycle of thermal atomic layer deposition (ALD), in growth on one face of the film itself, so it says nothing of nucleation on another material. Its values are calculated, and use a measurement only where they say so. The precursor and the process may never have been tried, and volatility wasn't calculated. * marks an adsorbed species, (g) a gas and (s) a solid. Formulas show which atoms are joined, and no multiple bonds.", "caveat": "In rev-vdW-DF2's tests of this slab with Cl, CO and an adatom, a finer k-mesh than the energies' moved an energy of adsorption by up to 0.02 eV (1.4%), a wider cell (where the site was the same) by 0.007 eV (0.4%), and more held layers by 0.03 eV (1.9%), where the percentages are of those energies' mean size.", "series": ["Thermal ALD on NiAl(100) with AlH3(N(CH3)3), in which the metal's precursor changes", "Thermal ALD on NiAl(100) from NiCp(NO), in which the co-reactant changes", "Thermal ALD from NiCp(NO) and AlH3(N(CH3)3), in which the film or its face changes"], "conditions": "NiCp(NO) at 10 Pa for 2 s, then AlH3(N(CH3)3) at 100 Pa for 10 s, each followed by 5 s in vacuum.", "method": {"slab": "The slab was cut from the crystal at rev-vdW-DF2's lattice (a = 2.881 Å), and is 8.6 Å thick, with its lowest 57% of atoms held and Al outermost. In rev-vdW-DF2 its surface energy is 26% above that of the lowest face that was tried, (110), at chemical potentials midway between those of the film's equilibria with its two neighbouring solids.", "dft": "Plane-wave PAW DFT in our DFT code. Each adsorbed fragment and each step was calculated alone on a slab about 11 to 14 Å wide. Learned potentials proposed poses and paths, and rev-vdW-DF2 gave the structures and the adsorbates' harmonic vibrations. r²SCAN+rVV10, optB88-vdW and RPBE are single points on those. optB88-vdW is close kin to rev-vdW-DF2, so their agreement shows little. RPBE has no dispersion, and can leave a molecule unbound on those structures, which acts as a false barrier to its landing, so its kinetics means little for bulky precursors.", "network": "The steps were listed by rule: the loss of each ligand, the scissions of small fragments, chosen transfers of H and of ligands, and the ways to volatile products. A step outside that list may be faster. A metal complex or silane that any of our cycles doses is taken only in the pose in which it lands, even where a step makes it on the face. Some have a form that is lower by 0.2 to about 2 eV, so such a step can be far too slow. A larger ligand breaks down only by the one or two routes that a rough search with the learned potential PET-MAD found easiest, and takes H in one order. That choice matters: for one Ru precursor, adding other cycles' carbon fragments cut the growth 7 to 600 times, and the precursor's own deposition thousands of times. The co-reactant by itself runs on all this cycle's steps, which depend on the precursor's ligands, so its own deposit, and whether growth counts as self-limited, can differ greatly between cycles on one face.", "rates": "Harmonic transition-state theory, on the adsorbates' own modes less a saddle's lowest, with those under 50 cm⁻¹ raised to that, and ideal gases with their full entropy. There's no tunnelling, and equivalent paths count once. Diffusion and a molecule's landing in its adsorbed state are assumed to have no barrier. An atom joins or leaves a solid, with no barrier, as a bare adatom. On a flat face a lone one usually lies well above the solid, so the last ligand may leave more easily at a real step or island. A metal atom can also do so with one of the face's O, as at a kink, and in a further run with one halogen. Either can give etching, which may or may not be real. Where DFT's layers of a compound film's own elements, or of Al or Zn, gather into islands, atoms also pass straight between those and the solids, which can speed etching as well as growth, though a step's values are a lone adatom's. Other atoms first have to leave theirs.", "simulation": "Our own mean-field rate equations, with 15 sites a nm² and nothing fitted to measurements, ran from the clean face for up to 100 cycles. Residues can go on building up for thousands, so even a growth that isn't marked as still changing may later fall, or stop. By-products never return, one with a metal, Si or B but no C or H leaves no faster than its vapour pressure in that functional allows (where it isn't also a reactant, and the calculated solids and 100 Pa of O2 can make it up; RPBE's is often many powers of ten above the others', and can give false etching), and the face keeps its structure. In a cycle, residues stay on top and block the face, and a solid that their chemical potentials favour is only noted. The precursor was also run by itself, on the steps that all its cycles on this face share, and once more with its metal's carbides, nitrides, oxides and phosphides free to grow and one atomic layer of the film within reach. Any carbon of its own can also become graphite, with no barrier, in a third such run, and in no other. In those three its own O, and its N except on a nitride, are crowded as its other fragments are. No other solid has a surface of its own, so the model can miss the growth of an oxide that ends a real window. The cycles ended sooner only where they repeated exactly, or were very slow to integrate. Any others are marked as still changing if their deposit varied by over 5% plus 0.005 atoms a nm² in the last 30, unless they swing. A swing's mean can depend on the time steps. The metal and each calculated compound of the film's two elements can grow, with no barrier to nucleation or to mixing, though a bare metal atom reaches a compound only through its pure solid, and one atomic layer of the earlier film can react in each cycle, or in the whole of a reactant's run by itself. Many windows rest on that depth. Bare foreign adatoms that are under 1e-20 a site name no solid, unless the face also holds islands of them, or bare carbon chains.", "crowding": "A fragment's binding weakens as in DFT's layers of it, or of one with the same two or more atoms other than H, and steeply beyond the densest, which a small cell can make too sharp for a large ligand. Any other, and NH3, is raised by the layer's spreading pressure times its van der Waals footprint, and if it's volatile by at most its binding. Any attraction in DFT's layers is left out, unless single atoms gather into islands. A gas with a calculated vapour pressure counts as volatile above 1e-4 Pa, a sharp switch that can itself start or stop the growth. Only this cycle's own layers lend their curves, so another cycle on this face may crowd the same fragment differently. A molecule that may lie on top of the layer takes almost no room, so one that evaporates slowly can pile up past a layer. A metal complex's saddle is raised as its reactants are, and any other by the mean of its two sides. There are no hydrogen bonds between unlike species, so NH3 and H2O are hindered too much. In 5678 of our rev-vdW-DF2 calculations of a fragment or a saddle in a layer of another, made after this rule was chosen, the mean rise was 0.52 eV, and 0.80 eV by this rule, whose mean error was 0.50 eV (77% of the rises' mean size). 40% of those layers were of O, CO, Cl or F, and 75% on pure metals. A full layer can jam, since a step's products need their whole size in it, which can give a false lack of growth. Growth can be very sensitive to those sizes: making one residue 7% smaller cut one cycle's a hundredfold, and giving fragments that differ only in H their own sizes, in place of one, moved some onsets by over 200 K, in several functionals alike. The model also assumes that H crowds only H, that bare metal atoms crowd only each other, that a co-reactant's own O, N, halogen, Si, B, Al or Zn species crowd only each other (but for O beside a halide or oxide precursor), and that all the rest crowd each other. In DFT's layers those groups do crowd each other. The assumption stands in for a real layer's defects and for reactions on top of it, so the groups' amounts can add up to more than a real face holds. One further run has a single group. Where a layer was calculated in two cells, and its lone fragment binds more strongly in the wider one than in the narrower, that gain is left out, as is any smaller repulsion. Once off its Al, the alane's amine is crowded with the precursor's residues, on its own layer's curve, but is raised by at most its binding."}, "checks_against_measurements": ["This model missed our pass mark against published processes (70% of each outcome right, and temperatures within 50 K, better than guessing their median and 75% in order). So did an earlier version, whose cases guided its changes. It ran at its own doses, on flat faces, and is fitted to no case, but wasn't built blind to any. Growth counted, self-limited or not, at any temperature that the paper tried, unless one foreign solid stayed favoured. The figures are rev-vdW-DF2's. Its new cases are too few for a pass. Of 6 processes that grew the metal, it grew it in 3, but all of those are just old cases with one more dose. In 6 that grew an oxide or a nitride, it grew no metal, but nothing else either. For 7 precursors, its temperatures of decomposition were a mean 219 K from the published ones (42% of the absolute temperature; +162 K with its sign), or 120 K (23%; +40 K) if their carbon can become graphite, against 85 K for guessing their median. Many of the published ones are only upper bounds, and one is disputed. On the old cases, which are no test of the changes, it grew the metal in 19 of the 24 that did (RPBE in 4, and rev-vdW-DF2 in 2 if every adsorbate crowds every other), and wrongly in 3 of the 11 that didn't. It was off by 78 K (16%; +58 K) in 18 lowest reported temperatures of growth, against 47 K for guessing, and by 267 K (50%; +255 K) in 8 of decomposition, or 126 K (24%; +37 K) with graphite, against 86 K. Temperatures outside 50 to 650 °C count as those ends, and without graphite 9 of the 15 precursors didn't decompose below 650 °C. Most of the processes that grew the metal burn the ligands of Ru, Rh or Ir, and none confirms the model's growth from a chloride, or of a silicide or an aluminide.", "The model also missed our pass mark on published processes for Co, Cu, Ni, Pt, W and four nitrides, with no silicide or aluminide among them. They were listed beforehand, but the model was then changed after runs on closely related cycles, and a few weren't calculated. In rev-vdW-DF2 it grew the metal in 13 of 15 that did (7 if every adsorbate crowds every other, and 4 in RPBE), though two of those were only a Cu precursor's own decomposition. The count stayed at 13 until more of nitrogen's steps were added, which made it 14, but that came after these results had been seen, so the gain is no test. It grew the metal in just 2 of 12 more that had been set aside as poorer tests. It grew a conducting nitride in 2 of 10 that did, and only from 450 °C. Of 28 that gave an oxide, another nitride or nothing, it wrongly grew the conductor in 11 (4 with that crowding), and nothing in 14. With O₂ or O₃ as the only co-reactant, all 12 processes of Co, Cu, Ni and W really gave oxides, but it gave the metal in 7. It was off by a mean 122 K (23% of the absolute temperature; +89 K with its sign) in 11 lowest reported temperatures of growth, most of all on the nitrides, against 79 K for guessing their median. In 11 temperatures of decomposition, many only bounds and none on Cu or Ni, it was off by 264 K (51%; +264 K), or 135 K (26%; +84 K) with graphite, against 66 K. Those figures count as 650 °C the 2 that didn't grow below that, and the 7 that didn't decompose (1 with graphite).", "Against the tabulated enthalpies of 26 whole reactions of 12 precursors (halides, carbonyls and RuO₄), for each molecule of precursor, the mean absolute error was 1.57 eV (47% of the mean size) in rev-vdW-DF2, 1.59 (47%) in r²SCAN+rVV10, 1.94 (57%) in optB88-vdW and 1.76 (52%) in RPBE. Every one was too far uphill in every method, so the methods' spread doesn't show this error. VASP repeated three of them in all but RPBE, and was a further 0.05 to 0.36 eV uphill (2% to 13% of the error). In rev-vdW-DF2, 93 differences between them of over 0.3 eV (5.1 on average) were 15% off, and 95% had the right sign. So rev-vdW-DF2 missed our pass mark (0.5 eV and 15%). For 3 that burn two precursors' ligands, the mean absolute error was 5.53 eV (8.9% of the mean size) in rev-vdW-DF2, 4.46 (7.1%) in r²SCAN+rVV10, 5.67 (9.1%) in optB88-vdW and 4.88 (7.8%) in RPBE. So rev-vdW-DF2 missed our pass mark (the same).", "Against 15 barriers of small molecules on Ru, Rh, Ir and NiAl, derived from measurements (three are those of functionals that match molecular beams, one of them RPBE), the mean absolute error was 0.41 eV (46% of the mean size) in rev-vdW-DF2, 0.50 (55%) in r²SCAN+rVV10, 0.35 (39%) in optB88-vdW and 0.16 (18%) in RPBE. On average rev-vdW-DF2 put the 7 from the gas 0.56 eV (77%) too low, the 5 splittings on the surface 0.29 eV (31%) too low and the 3 recombinations 0.28 eV (22%) too high. In rev-vdW-DF2, 29 differences between them of over 0.2 eV (0.87 on average) were 58% off, and 86% had the right sign. So rev-vdW-DF2 missed our pass mark (0.2 eV and 25%, with differences under 50% off and 85% right in sign). RPBE met it. Trends between faces are barely tested. No measured case had a halogen, a precursor or a large ligand, or was on Mo or a silicide.", "Against 9 binding energies of H, O and small molecules on Ru, Rh and Ir, derived from measurements, the mean absolute error was 0.33 eV (29% of the mean size) in rev-vdW-DF2, 0.49 (43%) in r²SCAN+rVV10, 0.33 (29%) in optB88-vdW and 0.29 (25%) in RPBE. In rev-vdW-DF2, all of them were too strong. RPBE's error is mostly that of NH₃ and two alkanes, which it binds too weakly or not at all. In rev-vdW-DF2, 7 differences between them of over 0.2 eV (0.61 on average) were 25% off, and 100% had the right sign. So rev-vdW-DF2 missed our pass mark (0.2 eV and 25%, with differences under 50% off and 85% right in sign). Trends between faces are barely tested. No measured case had a halogen, a precursor or a large ligand, or was on Mo or a compound."], "this_network": {"fragments": 90, "steps": {"with a saddle": 128, "with no saddle on their lowest proposed path": 6, "with an estimated top": 6}, "layers": 21}, "how_steps_are_given": "Each functional's list is the reaction energy and the barrier (electronic, in eV), and log10 of the rate constant per second at 200, 300 and 400 °C. All are for the bare face, and count from reactants that lie apart, so crowding changes them. A rate is the constant times each reactant's coverage, and a landing's is for one site at its dose's pressure. The bonds and the prefactor are rev-vdW-DF2's, and the prefactor goes with the electronic barrier at 300 °C. The lists of fastest steps rank only scissions, chosen transfers and desorption, and not additions or most other reverse steps, which may be faster.", "competing_reactions": {"fastest_steps_of_each_reactant_and_ligand": {"NiCp(NO)*": [{"step": "NiCp(NO)* → NiCpN* + O*, with no saddle by assumption", "values": "as above"}, {"step": "NiCp(NO)* → Ni(Cp)* + NO*", "note": "Its lowest proposed path had no saddle. Any further barrier is the height of a pose on that path over the lowest one.", "rev-vdW-DF2": [-1.61, 0.01, 13.0, 12.9, 12.9], "r²SCAN+rVV10": [-1.72, 0.17, 11.3, 11.5, 11.7], "optB88-vdW": [-1.6, 0.0, 13.0, 13.1, 13.1], "RPBE": [-1.86, 0.08, 12.3, 12.3, 12.4], "log10_prefactor": 13.0}, {"step": "NiCp(NO)* → Ni(NO)* + (Cp)*", "note": "Its lowest proposed path only rose, with no saddle, so the barrier is a lower bound for that path.", "rev-vdW-DF2": [-0.33, 0.28, 9.8, 10.3, 10.7], "r²SCAN+rVV10": [-0.15, 0.43, 8.2, 9.0, 9.6], "optB88-vdW": [-0.25, 0.21, 10.6, 11.0, 11.2], "RPBE": [-0.78, 0.21, 10.6, 11.0, 11.3], "log10_prefactor": 12.8}, {"step": "NiCp(NO)* → NiCp(NO)(g)", "rev-vdW-DF2": [3.82, 3.82, -23.0, -15.8, -10.8], "r²SCAN+rVV10": [4.2, 4.2, -27.0, -19.1, -13.6], "optB88-vdW": [4.04, 4.04, -25.3, -17.7, -12.4], "RPBE": [2.11, 2.11, -4.7, -0.7, 2.0], "log10_prefactor": 17.8}], "AlH3(N(CH3)3)*": [{"step": "AlH3(N(CH3)3)* → AlH2(N(CH3)3)* + H*", "values": "as above"}, {"step": "AlH3(N(CH3)3)* → AlH3* + N(CH3)3*", "rev-vdW-DF2": [0.12, 1.04, 3.9, 5.7, 7.0], "r²SCAN+rVV10": [0.23, 1.27, 1.5, 3.7, 5.3], "optB88-vdW": [0.12, 1.02, 4.1, 5.9, 7.1], "RPBE": [0.3, 0.79, 6.5, 7.9, 8.8], "bonds_at_the_saddle": "Al–N 3.63 Å", "log10_prefactor": 14.9}, {"step": "AlH3(N(CH3)3)* → AlH3(N(CH3)3)(g)", "rev-vdW-DF2": [2.79, 2.79, -11.0, -6.0, -2.5], "r²SCAN+rVV10": [3.17, 3.17, -15.0, -9.3, -5.3], "optB88-vdW": [2.75, 2.75, -10.6, -5.7, -2.2], "RPBE": [1.94, 1.94, -1.9, 1.5, 3.9], "log10_prefactor": 18.6}], "(Cp)*": [{"step": "(Cp)* → cyclo[CCHCHCHCH]* + H*", "rev-vdW-DF2": [0.23, 1.55, -2.0, 0.6, 2.5], "r²SCAN+rVV10": [0.15, 1.56, -2.1, 0.6, 2.5], "optB88-vdW": [0.21, 1.63, -2.8, 0.0, 1.9], "RPBE": [0.24, 1.66, -3.2, -0.3, 1.7], "bonds_at_the_saddle": "C–H 1.52 Å", "log10_prefactor": 14.3}, {"step": "(Cp)* → CHCHCHCHCH*", "rev-vdW-DF2": [0.13, 1.61, -3.2, -0.3, 1.8], "r²SCAN+rVV10": [0.11, 1.66, -3.7, -0.7, 1.4], "optB88-vdW": [0.05, 1.55, -2.5, 0.3, 2.3], "RPBE": [0.16, 1.61, -3.2, -0.3, 1.8], "bonds_at_the_saddle": "C–C 2.47 Å", "log10_prefactor": 13.9}], "NO*": [{"step": "NO* → N* + O*", "rev-vdW-DF2": [-2.72, 0.03, 12.8, 12.8, 12.9], "r²SCAN+rVV10": [-2.88, 0.05, 12.6, 12.7, 12.7], "optB88-vdW": [-2.79, 0.01, 13.0, 13.1, 13.1], "RPBE": [-2.63, 0.04, 12.8, 12.8, 12.9], "bonds_at_the_saddle": "N–O 1.77 Å", "log10_prefactor": 13.1}, {"step": "NO* → NO(g)", "rev-vdW-DF2": [3.98, 3.98, -24.9, -17.6, -12.5], "r²SCAN+rVV10": [4.09, 4.09, -26.0, -18.5, -13.3], "optB88-vdW": [4.13, 4.13, -26.5, -18.9, -13.6], "RPBE": [3.18, 3.18, -16.4, -10.5, -6.5], "log10_prefactor": 17.4}], "N(CH3)3*": [{"step": "N(CH3)3* → N(CH3)3(g)", "values": "as above"}, {"step": "N(CH3)3* → CH3N(CH2)CH3* + H*", "rev-vdW-DF2": [-0.71, 1.11, 2.6, 4.4, 5.6], "r²SCAN+rVV10": [-0.79, 1.12, 2.5, 4.3, 5.5], "optB88-vdW": [-0.77, 1.17, 2.0, 3.8, 5.1], "RPBE": [-0.56, 1.29, 0.7, 2.8, 4.2], "bonds_at_the_saddle": "C–H 1.49 Å", "log10_prefactor": 14.1}]}, "the_precursor_alone": {"about": "One dose and purge of the precursor on the clean face at 400 °C, in rev-vdW-DF2's simulation.", "gases_given_off_less_taken_up_per_nm2": {"NiCp(NO)(g)": -5.8, "AlCp(g)": 5.2, "CpH(g)": 0.16, "H2(g)": 0.021, "N2(g)": 0.0064, "C2H2(g)": 0.0054}, "left_on_each_nm2": {"Ni*": 9.9, "O*": 5.8, "N*": 5.8, "Al(Cp)*": 0.27, "CHCHCHCCH*": 0.16}, "one_of_its_routes": "5/2 NiAl(s) + NiCp(NO)(g) → 1/2 Ni5Al3(s) + AlCp(g) + Ni* + N* + O*", "steps": [{"step": "NiCp(NO)(g) → NiCp(NO)*", "values": "as above"}, {"step": "NiCp(NO)* → NiCpN* + O*, with no saddle by assumption", "values": "as above"}, {"step": "NiCpN* → Ni(Cp)* + N*", "rev-vdW-DF2": [-1.24, 0.45, 8.2, 9.0, 9.6], "r²SCAN+rVV10": [-1.53, 0.48, 7.8, 8.7, 9.3], "optB88-vdW": [-1.13, 0.46, 8.0, 8.9, 9.5], "RPBE": [-1.53, 0.44, 8.3, 9.1, 9.6], "bonds_at_the_saddle": "Ni–N 2.13 Å", "log10_prefactor": 13.0}, {"step": "Ni(Cp)* → Ni* + (Cp)*", "rev-vdW-DF2": [-0.01, 1.02, 2.1, 3.9, 5.2], "r²SCAN+rVV10": [0.29, 1.28, -0.7, 1.6, 3.2], "optB88-vdW": [-0.15, 0.91, 3.3, 4.9, 6.0], "RPBE": [0.19, 1.13, 1.0, 3.0, 4.4], "bonds_at_the_saddle": "Ni–C 2.11 Å", "log10_prefactor": 12.9}, {"step": "5/2 NiAl(s) → 1/2 Ni5Al3(s) + Al*", "reaction_energy_eV": {"rev-vdW-DF2": 0.49, "r²SCAN+rVV10": 0.64, "optB88-vdW": 0.39, "RPBE": 0.51}}, {"step": "Al* + (Cp)* → Al(Cp)*", "values": "as above"}, {"step": "Al(Cp)* → AlCp(g)", "values": "as above"}]}, "by_thermodynamics": {"about": "Each reactant's most favourable overall reaction by itself or with the film, whatever its rate, among the calculated solids and this network's gases, by rev-vdW-DF2's free energy at 300 °C.", "NiCp(NO)": {"reaction": "17/3 NiAl(s) + NiCp(NO)(g) → 4/3 Ni5Al3(s) + 1/3 Al2O3(s) + AlN(s) + 15/4 C(s) + 5/4 CH4(g)", "electronic energy, and free energy at 200, 300 and 400 °C with each gas at 1 bar, in eV": {"rev-vdW-DF2": [-9.3, -8.93, -8.85, -8.76], "r²SCAN+rVV10": [-9.83, -9.46, -9.38, -9.3], "optB88-vdW": [-9.89, -9.52, -9.44, -9.35], "RPBE": [-7.26, -6.89, -6.81, -6.72]}, "agreement": "The functionals agree on the sign at 300 °C, where they differ by up to 2.63 eV, or 31% of its mean size."}, "AlH3(N(CH3)3)": {"reaction": "AlH3(N(CH3)3)(g) → AlN(s) + 3 CH4(g)", "electronic energy, and free energy at 200, 300 and 400 °C with each gas at 1 bar, in eV": {"rev-vdW-DF2": [-4.87, -5.97, -6.21, -6.44], "r²SCAN+rVV10": [-5.29, -6.39, -6.63, -6.86], "optB88-vdW": [-4.94, -6.04, -6.27, -6.5], "RPBE": [-4.98, -6.09, -6.32, -6.55]}, "agreement": "The functionals agree on the sign at 300 °C, where they differ by up to 0.42 eV, or 7% of its mean size."}}, "decomposition_in_the_gas": {"method": "Single points in Gaussian bases in our DFT code, on PBE0-D3(BJ) structures, for the single steps that a search with the learned potential OrbMol-v2 found likeliest. Saddles have transition-state theory's rates, and bonds that break without one a ceiling, from rejoining at every collision. The rates are for 10 Pa of the vapour in 100 Pa of N2, and are forward ones alone, so less is lost where the products rejoin. Surfaces, chains and routes of several steps aren't counted, and can be far faster. Against 5 measured rates of silanes' and aluminium alkyls' eliminations at high pressure, the rates were off by a mean factor of 18.1 in ωB97M-V, 19.8 in PBE0-D3(BJ) and 86.0 in r²SCAN-D4. As free-energy barriers, in ωB97M-V, 8 differences between them of over 0.2 eV (0.68 on average) were 29% off, and 100% had the right sign. So ωB97M-V missed our pass mark (tenfold, with differences under 50% off and 85% right in sign). No transition metal's rate was checked, nor the slowing at low pressure. These rates aren't in the simulation.", "NiCp(NO)": {"fastest_at_400_°C": "NiCp(NO) → NiCp + NO", "doubts": ["Some of these results are doubtful; see the notes after them."], "log10 of a ceiling on the calculated channels' forward rate per second at 200, 300 and 400 °C": {"ωB97M-V": [-5.5, -1.3, 1.3], "PBE0-D3(BJ)": [-10.2, -5.0, -1.4], "r²SCAN-D4": [-22.2, -14.8, -9.7], "ωB97M(2)": [-17.9, -11.3, -6.7], "CCSD(T)": [-17.3, -10.8, -6.3]}, "notes_on_the_results": {"doubts": ["ωB97M-V's energy of NiCp(NO) → NiCp + NO is 108 kJ/mol below CCSD(T)'s 351 (both electronic), so the main value is unsure."]}}, "AlH3(N(CH3)3)": {"fastest_at_400_°C": "AlH3(N(CH3)3) → AlH3 + N(CH3)3", "log10 of a ceiling on the calculated channels' forward rate per second at 200, 300 and 400 °C": {"ωB97M-V": [2.3, 4.2, 5.3], "PBE0-D3(BJ)": [2.3, 4.2, 5.3], "r²SCAN-D4": [2.0, 4.1, 5.2], "ωB97M(2)": [2.2, 4.2, 5.3], "CCSD(T)": [2.1, 4.1, 5.3]}}}}, "simulated_growth": {"about": "Simulated every 25 °C. Growth is the metal's atoms a nm² in the last cycle, and counts from 0.15. It's unlimited, as in chemical vapour deposition, if it's over 30 or if a dose of the precursor by itself still deposits over a quarter as much after 200 to 1,900 s of it, on the shared steps, which lack any traps or routes that this cycle's add. That deposit may then still be changing, by tenfold or more. What one reactant deposits otherwise is named at about that share, and etching is a net loss of the metal. Such rates assume an endless supply of gas. Self-limited growth needn't be saturated, since the cycle may clear the residues that stop a reactant by itself. A window is where growth is self-limited, the metal's share of the deposit is within 9 at.% of the film's, the precursor doesn't go on depositing with its residues, and no foreign solid is named. One is named only if it's favoured at the end of every dose (in unlimited growth, of the precursor's), among the elements and the incomplete set of compounds, nearly all binary, that were calculated. The face also has to hold over one atom a nm² of each of its foreign elements, even if only in whole ligands, so a solid may be favoured within a window too. Of several, the one that gains most for each of its atoms is named, though another may be more stable. All four functionals put every checked deposition from a halide, a carbonyl or RuO4 too far uphill, by about half of its enthalpy's mean size, so a lack of growth, or etching, may be false even where they agree.", "doubt": "Any metal from the precursor by itself grows at this compound face's rates, though it would soon cover the face, so such growth may be false. As the precursor lands, a ligand already lets go of much of its hold on the metal, so its binding includes that, and its first barriers aren't those of the whole molecule. Whether a search finds such a form is partly chance, and can make similar precursors' binding differ by over 2 eV. The precursor's carbon has no sink in the model's main runs, so any that stays shuts the face, and limits the growth by assumption. A lack of deposition by the precursor alone, or a window's upper end, is therefore no sign that it's stable. In the other limit, if its carbon can also become graphite with no barrier, which may be too easy, the precursor alone still stops up to 650 °C in rev-vdW-DF2. Other residues, or fragments that don't reach bare C, can still shut the face, so that is no sign of stability either. Near or below the simulated amounts of N* and O*, DFT's layers rebuild the face or react, so their saturation is unsure, and a real face may go on reacting.", "rev-vdW-DF2": {"°C": [100, 150, 200, 250, 300, 350, 400], "Ni from the precursor alone, with no sink for its carbon": [-0.0072, 0, 0, 0, 0, 0, -0.006], "Ni from the precursor alone, if its residues can form solids, and its carbon graphite, with no barrier": [-0.0072, 0, 0, 0, 0, 0, 0], "atoms from AlH3(N(CH3)3) alone, in one dose after a long exposure of the clean face": [640, 20000, 70000, 0, 0.013, 58000, 310000], "C left in broken ligands by its first dose": [0, 0.05, 0.49, 0.65, 0.79, 0.86, 0.96]}, "r²SCAN+rVV10": {"°C": [100, 150, 200, 250, 300, 350, 400], "Ni from the precursor alone, with no sink for its carbon": [0, 0.014, 0, 0, 0, 0, 0], "Ni from the precursor alone, if its residues can form solids, and its carbon graphite, with no barrier": [0, 0.014, 0, 0, 0, 0, 0], "atoms from AlH3(N(CH3)3) alone, in one dose after a long exposure of the clean face": [0.88, 48, 1300, 6300, 0, 2900, 20000], "C left in broken ligands by its first dose": [0, 0.011, 0.41, 1.2, 1.4, 1.6, 1.7]}, "optB88-vdW": {"°C": [100, 150, 200, 250, 300, 350, 400], "Ni from the precursor alone, with no sink for its carbon": [-0.0096, 0, 0, 0, 0, 0, -0.0089], "Ni from the precursor alone, if its residues can form solids, and its carbon graphite, with no barrier": [-0.0096, 0, 0, 0, 0, 0, -0.0083], "atoms from AlH3(N(CH3)3) alone, in one dose after a long exposure of the clean face": [1200, 29000, 230000, 0, 14000, 30000, 150000], "C left in broken ligands by its first dose": [0, 0.014, 0.048, 0.09, 0.19, 0.26, 0.36]}, "RPBE": {"°C": [100, 150, 200, 250, 300, 350, 400], "Ni from the precursor alone, with no sink for its carbon": [-0.036, 0, 0, 0, 0, 0.0092, 0.023], "Ni from the precursor alone, if its residues can form solids, and its carbon graphite, with no barrier": [-0.036, 0, 0, 0, 0, 0.01, 0.024], "atoms from AlH3(N(CH3)3) alone, in one dose after a long exposure of the clean face": [830, 8100, 70000, 370000, 1000000, 2200000, 3700000], "C left in broken ligands by its first dose": [0, 0, 0, 0.0096, 0.017, 0.031, 0.068]}, "rev-vdW-DF2, if every adsorbate crowds every other": {"50 to 225 °C": "no growth of NiAl, with solid AlN favoured; the co-reactant by itself, from the clean face, goes on depositing its own metal", "250 to 475 °C": "no growth of NiAl, with solid C favoured; the co-reactant by itself, from the clean face, goes on depositing its own metal", "500 to 650 °C": "no growth of NiAl, with solid Al2O3 favoured; the co-reactant by itself, from the clean face, goes on depositing its own metal"}}, "simulated_window_up_to_400_°C": {"rev-vdW-DF2": "none", "r²SCAN+rVV10": "none", "optB88-vdW": "none", "RPBE": "none", "agreement": "No functional has one.", "rev-vdW-DF2, if every adsorbate crowds every other": "none"}}